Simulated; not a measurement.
{"formula": "URhIn5", "space_group": "P4/mmm", "property": "orbital make-up of the electronic states", "method": {"name": "r²SCAN, with Löwdin's projections of the states", "program": "our DFT code", "known_error": "In our tests on 61 crystals, our DFT code and VASP agreed within 0.05 eV on a centre and 1 point on a share nine times in ten, but another choice of orbitals often changes a share by 10 to 60% of itself, and typically moves a centre by 0.1 eV, or by 0.3 for an early metal's d and 0.7 for a metal's p."}, "notes": ["Our DFT code projects the states on free atoms' orbitals, made orthogonal by Löwdin's method, and our own script averages over energy, so counts and shares are approximate.", "A shell's centre is the mean energy of the middle 80% of its filled states, over all its element's atoms, and its marks are the means around their 10% and 90% points. Its count includes its share of the bonds, so a formally empty shell has one too.", "Energies are from the Fermi level, and states are counted down to −12 eV, or −17 for U 6d, In 5s and In 5p. A shell may have gaps between its marks, so its centre is a mean and needn't be a level. Weight in a distant band can pull a mark far out, and the centre too.", "In reality the 5f states of U are much changed by spin–orbit coupling and by correlation, which are left out, so their figures are only a rough guide.", "Densities of states are of both spins, and are converged to about 5%, except beside narrow peaks and in dips. Those at the Fermi level are averaged over about 0.1 eV, so beside a steep edge they take in its tail.", "The rest of the states lies in shells that aren't named, such as most elements' outer s, or in no orbital, as between the atoms. Most metals' empty p shells aren't projected on, so their neighbours' counts and shares take in part of that weight.", "The d shell of U is wide enough to take in part of the neighbours' states, so its weight in the filled states and at the Fermi level can be too high.", "These states are calculated without spin–orbit coupling, which would split In 5p.", "The remaining notes are on the crystal's structure and ground state.", "A partly filled 5f shell has several states in r²SCAN, and a calculation can end in one that is up to 0.1 eV per atom above the lowest, with another gap and another ranking of the magnetic orders. In our tests, r²SCAN's volumes for metals with moments on uranium ran from 4% too small to 7% too large.", "DFT can miss strong correlation in the 5f bands of uranium, so the real states at the Fermi level may be quite different.", "r²SCAN can give a metal moments that are too large, or that the real one lacks, and can choose the wrong order."], "caution": "The crystal's structure or ground state is in some doubt; see the notes after the results.", "values": {"filled_shells": {"U 6d": {"electrons_per_atom": 3.0, "centre_eV": -2.77, "lower_mark_eV": -6.5, "upper_mark_eV": -0.7}, "U 5f": {"electrons_per_atom": 3.0, "centre_eV": -0.9, "lower_mark_eV": -1.7, "upper_mark_eV": -0.5}, "Rh 4d": {"electrons_per_atom": 8.4, "centre_eV": -2.54, "lower_mark_eV": -4.1, "upper_mark_eV": -1.3}, "In 5s": {"electrons_per_atom": 1.0, "centre_eV": -5.83, "lower_mark_eV": -8.4, "upper_mark_eV": -2.7}, "In 5p": {"electrons_per_atom": 1.9, "centre_eV": -3.22, "lower_mark_eV": -7.2, "upper_mark_eV": -0.8}}, "states_at_the_fermi_level_per_eV_per_atom": 0.37, "mean_states_per_eV_per_atom_in_ranges_from_the_fermi_level": {"−1.5 to 0 eV": 0.66, "−0.3 to 0 eV": 0.32, "0 to 0.3 eV": 0.5, "0 to 1.5 eV": 0.79}, "shares_at_the_fermi_level_percent": {"In 5p": 37, "U 5f": 26, "U 6d": 15, "Rh 4d": 12, "In 5s": 7, "the rest": 3}, "states_at_the_fermi_level_per_eV_per_atom_of_its_element": {"U 6d": 0.4, "U 5f": 0.69, "Rh 4d": 0.32, "In 5s": 0.034, "In 5p": 0.19}}, "structure": {"cell": {"a": 4.638, "c": 7.521}, "sites": [["U", "1a", 0, 0, 0], ["Rh", "1b", 0, 0, 0.5], ["In", "1c", 0.5, 0.5, 0], ["In", "4i", 0, 0.5, 0.3035]], "relaxed_in": "r²SCAN", "starting_structure": "a calculated one from the Open Quantum Materials Database"}, "ground_state": {"method": "r²SCAN", "program": "our DFT code", "energy_above_hull_meV_per_atom": 0, "magnetic_order": "antiferromagnetic", "kind_of_order_is_decided_in_this_method": false}, "notes_on_the_results": {"notes": ["Within 1.5 eV of the Fermi level the density of states, per eV and atom and averaged over about 0.1 eV, is highest (1.32) at +1.10 eV. Within 1.5 eV of the Fermi level it is lowest (0.31) at −0.15 eV.", "The remaining notes are on the crystal's structure and ground state.", "The ground state's moments on uranium are the spins alone, without the orbital moments that spin–orbit coupling brings. The real moments on uranium, and their order, may be quite different, and in many such metals they vanish.", "Its orders lie further apart than couplings of spins could put them, mostly by their fillings of the 5f orbitals, so the order is in doubt."]}, "run_times": {"this_property": ["Our DFT code, r²SCAN single point with density of states (14 atoms, 6×6×6 k-mesh, 11×11×11 k-mesh for the density of states, spin-polarised): 61 s on 16 vCPUs (AMD EPYC)."]}}